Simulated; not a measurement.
{"formula": "AcAgSeS", "space_group": "R-3m", "property": "Bader charges", "method": {"name": "r²SCAN+rVV10, with Bader's analysis of the density", "program": "our DFT code", "known_error": "In our tests on over 100 crystals, our DFT code's and VASP's mean charges of an element differed by 0.01 e in the median, and by about 0.3 e at most, in perchlorates, where our DFT code's match a calculation with all the electrons."}, "notes": ["A Bader charge is not an oxidation state: in a salt it's usually smaller, and in an alloy it also counts how the atoms share the space.", "Our own script averages the atoms' charges, and gives any maximum of the density on a bond between two like atoms of a non-metal or metalloid to those atoms.", "The values leave out spin–orbit coupling.", "The remaining notes are on the crystal's structure and ground state.", "r²SCAN+rVV10 puts Cu's and Ag's filled d levels too high, so such a compound's gap is typically 0.6 to 1.1 eV too narrow, and can close."], "values": {"mean_charges_e": {"Ag": 0.3, "Ac": 2.04, "Se": -1.01, "S": -1.34}, "mean_basin_volumes_Å3": {"Ag": 22.8, "Ac": 24.6, "Se": 30.5, "S": 30.2}}, "structure": {"cell": {"a": 4.703, "c": 33.836}, "sites": [["Ag", "6c", 0, 0, 0.1949], ["Ac", "6c", 0, 0, 0.3921], ["Se", "6c", 0, 0, 0.1147], ["S", "6c", 0, 0, 0.3022]], "relaxed_in": "r²SCAN+rVV10", "starting_structure": "a calculated one from the Alexandria database"}, "ground_state": {"method": "r²SCAN+rVV10", "program": "our DFT code", "energy_above_hull_meV_per_atom": 64, "magnetic_order": "none"}, "run_times": {"this_property": ["Our DFT code, r²SCAN+rVV10 single point with Bader charges (8 atoms, 242 k-points): 55 s on 4 vCPUs (Intel Xeon)."]}}